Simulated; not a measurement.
{"formula": "YB12", "space_group": "Fm-3m", "property": "phonon-limited electrical resistivity", "method": {"name": "Harmonic phonons and their coupling to the electrons by linear response in r²SCAN, without spin–orbit coupling, and then the Boltzmann equation, whose result our own script scales to the converged plasma energy", "program": "dft", "known_error": "In our tests it gave 0.35 to 1.6 times the measured resistivities of 37 compounds, and typically 0.85 times."}, "notes": ["The mesh of phonons stands for a supercell 13 Å wide. The electrons' smearing of 0.4 eV, with which the phonons were calculated, can hide a weak charge-density wave. For the sums over the Fermi surface, the phonons and their coupling were interpolated onto a much denser mesh.", "The wire is a square one along an edge of the cubic cell, whose walls scatter every electron diffusely. Wires in other directions may differ: in our two tests on cubic metals, they gave up to 7% more in NiAl, and about twice as much in ReO₃.", "In our tests on 20 superconductors, λ in r²SCAN was typically 1.5 times the value inferred from experiment."], "values": {"resistivity_300K_microohm_cm": 8.9, "resistivity_rise_300K_percent_per_K": 0.5, "resistivity_77K_microohm_cm": 0.57, "resistivity_of_8nm_wire_along_best_of_three_axes_300K_microohm_cm": 21, "current_weighted_mean_free_path_300K_nm": 22, "drude_lifetime_300K_fs": 19, "electronic_thermal_conductivity_by_wiedemann_franz_300K_W_per_m_K": 83, "plasma_energy_eV": 5.4, "root_mean_square_fermi_speed_1e6_m_per_s": 1.09, "states_of_both_spins_at_fermi_level_per_eV_per_atom": 0.07, "electron_phonon_coupling_lambda": 0.28, "transport_electron_phonon_coupling": 0.31, "phonon_energy_below_which_half_of_the_transport_coupling_lies_meV": 42, "phonon_energy_below_which_half_of_the_resistivity_at_77K_lies_meV": 22}, "structure": {"cell": {"a": 7.491}, "sites": [["Y", "4a", 0, 0, 0], ["B", "48i", 0.5, 0.1689, 0.1689]], "relaxed_in": "r²SCAN", "starting_structure": "a measured one from the Crystallography Open Database"}, "ground_state": {"method": "r²SCAN", "program": "dft", "energy_above_hull_meV_per_atom": 0, "magnetic_order": "none"}, "notes_on_the_results": {"notes": ["In μΩ cm, the resistivity is 1207 times the transport coupling, λ_tr, over the square of the plasma energy in eV, times 0.71 for how fully 300 K excites the phonons, and times 0.95 for the rest: the current favours the states that scatter least, and the bands change within kT of the Fermi level. The rise with temperature and the value at 77 K are by Ziman's formula, which at 77 K lay 10 to 80% above the full Boltzmann equation in our tests.", "The mean free path isn't scaled to the converged plasma energy, and its convergence with the mesh for the Fermi surface wasn't checked. With an eighth of the points on the mesh for the Fermi surface, the resistivity comes out 2% lower, and the wire's differs by under 1%. The full mesh's density of states is within 3% of the converged one. The phonons' own mesh wasn't refined. At q = (0.5, 0.5, 0.5) in the reciprocal axes of the cell that is given, where a distortion would double the primitive cell, the phonons are merely interpolated, so an instability there could be missed."]}, "run_times": {"this_property": ["r²SCAN single point, 2 runs (13 atoms): 4 s (5×5×5 k-mesh) and 7 s (1,024 k-points) on 4 vCPUs (AMD EPYC).", "r²SCAN relaxation (13 atoms, 7×7×7 k-mesh, 4 steps): 6 s on 4 vCPUs (AMD EPYC).", "r²SCAN DFPT electron–phonon coupling with its ground state, Boltzmann resistivity and Eliashberg equations (13 atoms, 432 k-points, 16-point q-mesh, 8,192-point fine k- and q-mesh): 52 min on 16 vCPUs (AMD EPYC).", "Together these used 14 vCPU-hours."]}}